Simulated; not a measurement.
{"fragment": "CH3N(CH)CCH2", "formula": "C4H6N", "face": "CoAl(110)", "about": "Part of a network of reactions for the thermal atomic layer deposition of CoAl on itself. The slab was cut from the crystal at rev-vdW-DF2's lattice (a = 2.839 Å), and is 6.2 Å thick, with its lowest 50% of atoms held and Al and Co outermost. It's the face that NiAl and RhAl have lowest in rev-vdW-DF2, and its surface energy is 5% above that of CoAl's own lowest, (210), at the middle of the film's range of chemical potentials. In rev-vdW-DF2's tests of this slab with Cl, CO and an adatom, a finer k-mesh than the energies' moved an energy of adsorption by up to 0.02 eV (0.8%), a wider cell (where the site was the same) by 0.006 eV (0.3%), and more held layers by 0.04 eV (1.9%), where the percentages are of those energies' mean size. The clean slab has no moment in rev-vdW-DF2, but r²SCAN+rVV10 has a magnetic state that is 41 meV an atom lower, which isn't used.", "method": "Plane-wave PAW DFT. rev-vdW-DF2 made the structures and vibrations, from starts that learned potentials proposed, and r²SCAN+rVV10, optB88-vdW and RPBE are single points on those structures. optB88-vdW is close kin to rev-vdW-DF2, so their agreement shows little, and RPBE has no dispersion, so it binds large fragments too weakly. A star marks what is adsorbed. Each fragment is alone in its cell on a clean face, where a film that grows is crowded and rough. Energies are electronic, with no zero-point energy unless they say so. The slab is Al32Co32, with its lowest 32 atoms held, in a cell of 0.91 nm² by 22.5 Å, with a dipole correction. Its k-mesh is 2×2 shifted for structures and 3×3 shifted for energies, which are extrapolated from a Gaussian smearing of 0.2 eV. Each energy had a search for lower electronic states. rev-vdW-DF2's also tested for a magnet, and the other methods have spin only where it found one. Free molecules and solids were relaxed in rev-vdW-DF2 too, in cells and meshes of their own, and each method has one cutoff for them and the slab. Atoms count as bonded within 1.22 times the sum of their covalent radii plus 0.1 Å, and hollows of different stacking aren't told apart. Wavenumbers are with the slab held still, so by the reduced mass the stretch of a bond to one of its atoms is too low, by up to about half where that atom is much the lighter.", "search": "The learned potential PET-MAD relaxed 112 starts, which were made by docking it at random sites. It then tried 96 changes to the lowest. Another learned potential relaxed 144 more starts. DFT relaxed 5 of the proposed structures.", "known_errors": ["Against 9 binding energies of H, O and small molecules on Ru, Rh and Ir, derived from measurements, the mean absolute error was 0.33 eV (29% of the mean size) in rev-vdW-DF2, 0.49 (43%) in r²SCAN+rVV10, 0.33 (29%) in optB88-vdW and 0.29 (25%) in RPBE. In rev-vdW-DF2, all of them were too strong. RPBE's error is mostly that of NH₃ and two alkanes, which it binds too weakly or not at all. In rev-vdW-DF2, 7 differences between them of over 0.2 eV (0.61 on average) were 25% off, and 100% had the right sign. So rev-vdW-DF2 missed our pass mark (0.2 eV and 25%, with differences under 50% off and 85% right in sign). Trends between faces are barely tested. No measured case had a halogen, a precursor or a large ligand, or was on Mo or a compound.", "A random 75 early fragments were searched again, about three times as hard and from another seed. In rev-vdW-DF2 that found a state over 0.1 eV lower (3% of a mean formation energy) in 6 of them, by at most 0.8 eV. The larger ones among them had had about 50 to 65 starts on PET-MAD, where later ones have 112."], "first_starts_that_became_something_else_on_PET-MAD": {"CH3NCH* + CH2C*": 2, "CH3N(CH)CCH* + H*": 1}, "formation_energy_eV": {"reaction": "4 CH4(g) + NH3(g) → CH3N(CH)CCH2* + 6.5 H2(g)", "rev-vdW-DF2": 4.19, "r²SCAN+rVV10": 4.59, "optB88-vdW": 4.27, "RPBE": 5.95, "range": "1.76 eV, 37% of their mean size (0.40 eV without RPBE)", "signs": "agree"}, "in_rev-vdW-DF2": {"bonded": "C to 1 Al and 1 Co; N to 1 Al; C to 1 Al and 2 Co; C to 1 Co", "bonds_to_the_slab_Å": {"C1–Co(s)": [1.89], "C1–Al(s)": [2.26], "N3–Al(s)": [2.46], "C8–Co(s)": [1.93, 2.2], "C8–Al(s)": [2.23], "C9–Co(s)": [2.04]}, "own_bonds_Å": {"C1–N3": 1.37, "N3–C4": 1.47, "N3–C8": 1.46, "C8–C9": 1.46}, "bader_charge_e": -1.08, "bader_charges_e": {"C1": -0.05, "N3": -1.08, "C4": 0.33, "C8": -0.22, "C9": -0.2}, "work_function_eV": {"clean": 5.0, "with_it": 3.83}, "d_band_centre_of_the_bonded_atoms_when_clean_eV": -0.72, "largest_move_of_a_slab_atom_Å": 0.29, "wavenumbers_cm-1": "71 141 160 198 221 287 310 324 434 486 573 653 706 732 783 938 966 1016 1084 1102 1160 1259 1281 1401 1425 1436 1450 2895 2936 2991 2997 3017 3055", "poses_and_their_eV_above_it_on_the_structures_mesh": [["C to 1 Al and 1 Co; N to 1 Al; C to 1 Al and 2 Co; C to 1 Co", 0.0], ["C to 1 Al and 1 Co (×2); N to 1 Al; C to 1 Co", 0.04], ["C to 1 Co (×2)", 0.09], ["C to 1 Al and 1 Co (×3); H to 1 Co", 0.1]], "structure_Å": "C1 0.00 0.00 1.56; H2 0.65 -0.44 2.32; N3 -0.76 0.99 2.12; C4 -0.50 1.35 3.52; H5 0.26 2.15 3.59; H6 -0.12 0.46 4.05; H7 -1.43 1.69 3.99; C8 -1.69 1.83 1.38; C9 -1.94 3.17 1.88; H10 -2.98 3.42 2.15; H11 -1.25 3.61 2.62; Al(s) -0.29 1.30 -0.27; Co(s) 0.39 -0.96 -0.03; Co(s) -1.27 3.47 -0.02; Co(s) -2.78 1.32 -0.14"}, "run_times": ["a search for a fragment's poses with the learned potential PET-MAD (75 atoms): 545 s on 16 vCPUs (AMD EPYC).", "relaxations with a learned potential, and not DFT (75 atoms): 22 s on one shared H100.", "rev-vdW-DF2 relaxation of a slab, 6 runs (64 to 75 atoms): 17 to 263 s each on 16 vCPUs (AMD EPYC, Intel Xeon).", "rev-vdW-DF2 single point on a slab, with a search for lower electronic states, 4 runs (64 to 75 atoms): 11 to 828 s each on 16 vCPUs (AMD EPYC, Intel Xeon).", "r²SCAN+rVV10 single point on a slab, with a search for lower electronic states, 2 runs (64 to 75 atoms): 62 to 222 s each on 16 vCPUs (AMD EPYC).", "optB88-vdW single point on a slab, with a search for lower electronic states, 2 runs (64 to 75 atoms): 23 to 44 s each on 16 vCPUs (AMD EPYC, Intel Xeon).", "RPBE single point on a slab, with a search for lower electronic states, 2 runs (64 to 75 atoms): 15 to 59 s each on 16 vCPUs (AMD EPYC, Intel Xeon).", "rev-vdW-DF2 force constants of an adsorbate by finite differences in the DFT code, 2 runs (75 atoms): 389 to 1,167 s each on 16 vCPUs (AMD EPYC, Intel Xeon)."]}